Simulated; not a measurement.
{"formula": "Mg2SnGeP4", "space_group": "I-4", "property": "lattice thermal conductivity", "of": {"temperature_K": 300}, "method": {"name": "the phonons' Boltzmann equation with three-phonon, four-phonon and isotope scattering, and wave-like tunnelling between branches, on forces from r²SCAN", "program": "The DFT code, phono3py 4.13 and FourPhonon 1.3, with our own scripts for the force constants", "known_error": "In our test of r²SCAN near 300 K on 44 crystals that are bonded in three dimensions, it lay typically 13% above single crystals' measured values and 50% above polycrystals', and one in ten was off by a factor of 2."}, "notes": ["Sn and Ge are ordered here on sites with like surroundings, over which a real sample may mix them at random. The conductivity is the ordered model's. Scattering by disorder is left out, so the disordered alloy's may be several times lower, above all where it mixes unlike masses.", "The conductivity is a mean over directions, for the perfect lattice as it is at 0 K, whether or not that survives to this temperature.", "The force constants were fitted to the forces in 178 randomly displaced supercells, with Born charges found by perturbation theory with r²SCAN.", "The strongest bonds set the cubic forces' share, which says little of a loosely held atom.", "The carriers' medians are weighted by the heat that each mode carries, and that of the free path needn't be the product of the other two. These medians follow whichever modes still carry the heat, so more scattering can raise them.", "Branches are counted from the lowest at each wavevector.", "The phonons' mesh has 1,210 wavevectors, and a listed mode's share of the heat is that of all its equivalent wavevectors together. The modes nearest Γ also stand for the longer waves that the mesh misses, so their shares, and those of the lowest frequencies, depend on the mesh.", "Tunnelling between branches is in the conductivity, and is left out of the shares of the heat and of the medians.", "The grains' walls are taken to scatter every phonon.", "An element's sites are numbered in the order in which the structure lists them.", "Wavevectors q are in the reciprocal axes of the conventional cell.", "The values leave out spin–orbit coupling.", "The remaining notes are on the crystal's structure and ground state.", "The gap in r²SCAN is typically 20 to 30% too narrow, by our tests."], "values": {"conductivity_W_per_m_K": 18, "conductivity_by_axis_W_per_m_K": {"a": 18, "b": 18, "c": 19}, "isotopically_pure_conductivity_W_per_m_K": 19, "conductivity_in_100_nm_grains_W_per_m_K": 7.0, "frequency_below_which_heat_is_carried_in_100_nm_grains_cm-1": {"50%": 71, "90%": 175}, "percent_of_heat_by_the_lowest_three_branches_in_100_nm_grains": 62, "lattice_thermal_diffusivity_mm2_per_s": 12, "isochoric_heat_capacity_MJ_per_m3_K": 1.55, "heat_carriers": {"median_free_path_nm": 210, "median_speed_km_per_s": 2.9, "median_lifetime_ps": 68, "percent_of_heat_capacity_that_carries_half_the_heat": 0.86}, "frequency_below_which_heat_is_carried_cm-1": {"50%": 50, "90%": 129}, "percent_of_heat_by_frequency_cm-1": {"0 to 20": 10, "20 to 40": 27, "40 to 60": 27, "60 to 80": 18, "80 to 100": 3, "100 to 120": 3, "120 to 140": 4, "140 to 160": 2, "160 to 180": 2, "over 180": 4}, "percent_of_heat_by_branch": {"1": 31, "2": 32, "3": 20, "4": 2, "5": 1, "6": 1, "7 to 24": 11}, "modes_that_carry_the_most_heat": [{"branch": 2, "at": "q = (1/11, 0, 0)", "equivalent_wavevectors": 4, "frequency_cm-1": 19, "speed_km_per_s": 3.6, "lifetime_ps": 470, "percent_of_heat": 4.2}, {"branch": 3, "at": "q = (1/11, 0, 0)", "equivalent_wavevectors": 4, "frequency_cm-1": 29, "speed_km_per_s": 5.4, "lifetime_ps": 170, "percent_of_heat": 3.5}, {"branch": 3, "at": "q = (1/11, 0, 1/5)", "equivalent_wavevectors": 8, "frequency_cm-1": 47, "speed_km_per_s": 5.5, "lifetime_ps": 84, "percent_of_heat": 3.4}, {"branch": 1, "at": "q = (1/11, 0, 0)", "equivalent_wavevectors": 4, "frequency_cm-1": 17, "speed_km_per_s": 3.2, "lifetime_ps": 470, "percent_of_heat": 3.3}, {"branch": 2, "at": "q = (1/11, 0, 1/5)", "equivalent_wavevectors": 8, "frequency_cm-1": 29, "speed_km_per_s": 3.5, "lifetime_ps": 160, "percent_of_heat": 2.6}, {"branch": 1, "at": "q = (0, 0, 1/5)", "equivalent_wavevectors": 2, "frequency_cm-1": 22, "speed_km_per_s": 3.5, "lifetime_ps": 420, "percent_of_heat": 2.2}, {"branch": 2, "at": "q = (0, 0, 1/5)", "equivalent_wavevectors": 2, "frequency_cm-1": 22, "speed_km_per_s": 3.5, "lifetime_ps": 420, "percent_of_heat": 2.2}, {"branch": 3, "at": "q = (1/11, 1/11, 1/5)", "equivalent_wavevectors": 8, "frequency_cm-1": 58, "speed_km_per_s": 5.5, "lifetime_ps": 59, "percent_of_heat": 2.0}], "heat_capacity_weighted_anharmonic_linewidth_percent_of_frequency": 0.72, "cubic_forces_at_classical_thermal_displacements_percent_of_harmonic": 17, "four_phonon_percent_of_heat_carrying_phonons_scattering": 6, "tunnelling_percent_of_conductivity": 1}, "structure": {"cell": {"a": 5.827, "c": 11.085}, "sites": [["Mg", "2a", 0, 0, 0], ["Mg", "2c", 0, 0.5, 0.25], ["Sn", "2b", 0, 0, 0.5], ["Ge", "2d", 0, 0.5, 0.75], ["P", "8g", 0.2329, 0.2652, 0.6309]], "relaxed_in": "r²SCAN", "starting_structure": "a calculated one from the Open Quantum Materials Database"}, "ground_state": {"method": "r²SCAN", "program": "dft", "energy_above_hull_meV_per_atom": 7, "magnetic_order": "none"}, "notes_on_the_results": {"notes": ["The conductivity would be 7% higher without four-phonon scattering, and 1% lower in the relaxation-time approximation.", "Our own correction for the longest sound waves, which phono3py's mesh samples poorly, gives 13% of the conductivity.", "By the fitted force constants, the lowest optical mode at Γ is 102 cm⁻¹, moving the atoms mostly perpendicular to c, with 32% of its kinetic energy on Sn, 30% on P, 20% on Ge and 18% on Mg (14% on Mg2); and the lowest mode of the waves that double the cell, at q = (1/2, 0, 1/2), is 66 cm⁻¹, with 49% of its kinetic energy on Sn, 26% on P and 19% on Ge.", "A separate calculation of its harmonic spectrum, by frozen waves, found no imaginary mode at its own wavevectors."]}, "run_times": {"this_property": ["Drawing of randomly displaced supercells: 1 s on 4 vCPUs (AMD EPYC).", "r²SCAN single point, 100 runs: from 6 s to 22 s (both of those: 32 atoms, 12 k-points) on 16 vCPUs, summing to 16 min.", "r²SCAN single point, 82 runs: from 11 s (24 atoms, 9 k-points) to 24 s (32 atoms, 9 k-points) on 4 vCPUs (AMD EPYC), summing to 23 min.", "r²SCAN DFPT permittivity and Born charges with their ground state (8 atoms, 75 k-points, 7×7×7 k-mesh for the density and further k-points of its own for the field's response): 30 s on 16 vCPUs (AMD EPYC).", "phono3py and FourPhonon, phonon Boltzmann transport with three-phonon scattering and randomly sampled four-phonon processes, after a fit of force constants to given forces (8 atoms, 1,210 three-phonon q-points): 2.7 min on 16 vCPUs (AMD EPYC).", "Together these used 6.7 vCPU-hours."]}}